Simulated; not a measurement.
{"title": "Infrared bands before and after a step. First ligand exchange, on Ge(100)-(2×1), with one SH and one H on each dimer, and every SH on the same side of the row: HfCl₄ binds at S–H and loses Cl as HCl", "sort": "first ligand exchange", "process": "Steps of this sort occur in a precursor's half-cycle of atomic layer deposition. These molecules and this surface are one of many combinations that were calculated for comparison, and need not be a working process.", "equation": "S–H* + HfCl₄ → S–HfCl₃* + HCl", "notation": "A star marks what is bound to the surface.", "surface": "Ge(100)-(2×1), with one SH and one H on each dimer, and every SH on the same side of the row", "molecules": ["HfCl₄, hafnium tetrachloride", "HCl, hydrogen chloride"], "series": [{"series": "on several surfaces: HfCl₄ binds at X–H and loses Cl as HCl", "what_changes": "the surface", "here": "Ge(100)-(2×1), with one SH and one H on each dimer, and every SH on the same side of the row"}, {"series": "on Ge(100)-(2×1), with one SH and one H on each dimer, and every SH on the same side of the row: MCl₄ binds at S–H and loses Cl as HCl", "what_changes": "the central atom M", "here": "Hf"}, {"series": "on Ge(100)-(2×1), with one SH and one H on each dimer, and every SH on the same side of the row: HfL₄ binds at S–H and loses L as HL", "what_changes": "the ligand L", "here": "Cl"}], "method": {"structures": "The slab was cut from the bulk crystal, with 7 atomic layers and an H-capped back. The lowest 2 layers and their H are held. The best arrangements from annealing with the learned potential PET-MAD-S were at most 0.01 eV lower in DFT. The cell has r²SCAN+rVV10's own lattice constants. A learned potential (or in a few steps a rule) proposed the step's product, and r²SCAN+rVV10 in our DFT code relaxed it and the surface before the step. Lower forms may exist. The periodic cell is 11.31 by 11.31 Å at 90°, with about 10 Å of vacuum along z. For this record each method relaxed all but the 32 held atoms again, in that same cell, by our quasi-Newton optimiser on VASP's forces, to 0.015 eV/Å unless a doubt says otherwise.", "dft": "Plane-wave PAW DFT in VASP 6.6.1, with a cutoff of 520 eV, a 2×2 mesh of k-points shifted from Γ by 0.5 and 0.5 of a step, Gaussian smearing of 0.01 eV, a dipole correction, and no spin unless a note says so. The slab's Ge has no semicore shells, but for some or all of the atoms that move. A value is r²SCAN+rVV10's unless it names another method.", "vibrations": "Each method's force constants are from central differences of its forces, at ±0.03 Å, or ±0.015 Å for an H on C, N, O, F or another H. Only the atoms whose positions are listed move: the added and the reacting groups, some other groups whose bond to H the step stretches, shortens or turns, and some of the atoms that hold them. The others are held in place, and atoms that a translation of the slab relates share their constants.", "bands": "A band gathers nearby modes with one assignment, and gives their summed intensity and their mean wavenumber, weighted by the intensities of r²SCAN+rVV10's modes. Another method's modes, and those with every moving H replaced by D, are matched by overlap, and left out where that is poor. Modes under 300 cm⁻¹ aren't given, nor the slab's own, nor most that are dark because like groups move out of phase. A band's coupling is the kinetic energy that the held neighbours would have as free masses, as a share of its own. It's stated from 4%, where the band is less sure, and the band is left out from 8%, or from 30% for a ligand's own motion. Some that are given still lie among the slab's own phonons, and would mix with them.", "assignments": "Our code makes the assignments, by each bond's share of the potential energy and the bends' kinetic energies. Shares are rough for bends, and for bonds in a ring or a bridge, so a name with a share under half is unsure too. “On” lists a group's bonded neighbours, and a dash says nothing of a bond's order. Symmetric and antisymmetric compare a bridge's bonds to like atoms, and otherwise the like bonds of the atom that is named first. A group is called hydrogen-bonded if its H points towards a C, N, O or F within 2.2 Å, and weakly so within 2.6 Å. Those limits are 2.3 and 2.9 Å for a heavier chalcogen or halogen, and 1.8 and 2.05 Å for a hydride. A force constant is the Cartesian one between the bond's two atoms, along the bond, and not a valence one.", "intensities": "An intensity is the usual double-harmonic one, per mole of cells, for only the named directions of the field. The normal one is from the slope of the whole cell's dipole, so it includes the slab's screening, and is that for a field in the vacuum. That slope is found from the forces in fields of ±0.1 V/Å. The in-plane one sums both directions, from PBEsol's Born charges by perturbation theory, with no dipole correction. These are rough on so few k-points, and what their sum misses zero by is taken off the slab's own heavy atoms. ", "anharmonicity": "“With anharmonicity” is an estimate for stretches of H, which takes each bond as a Morse oscillator whose exponent is from DFT's forces at ±0.06 Å, with one exponent for all of a carbon's H. It's rough for hydrogen-bonded groups."}, "known_errors": ["Against 31 measured bands of groups on semiconductors, r²SCAN+rVV10's wavenumbers (with anharmonicity for stretches of H, and otherwise harmonic) are a median 0.6% off, or 12 cm⁻¹, with 12 too high. 30 are within 6%, and the worst is 7% off. Of 23 differences of 20 cm⁻¹ or more between like bands, 23 have the right sign, and their median error is 30%. That passed our marks, which were a median of 2.5%, nine in ten within 6%, four signs in five, and differences to 50%.", "Intensities weren't checked on surfaces. In 21 measured bands of 8 small gases, r²SCAN+rVV10's are a median 18% off, and lie between 0.7 and 1.6 times the measured ones, which are themselves unsure by 10 to 20%.", "On 10 structures, letting one more shell of atoms move moved the bands above 1200 cm⁻¹ by a median of under 0.1% (at most 0.9%), and moved or split the lower ones by a median 0.7% (at most 7.4%). The former's intensities of over 10 km/mol changed by a median of under 1% (at most 87%).", "On 10 structures, a cutoff of 800 eV with finer grids (or on a metal a finer k-mesh and semicore shells) moved the bands above 1200 cm⁻¹ by a median 0.4% (at most 0.9%), and moved or split the lower ones by a median 0.2% (at most 2.1%). The former's intensities of over 10 km/mol changed by a median 3% (at most 25%).", "Wavenumbers are unscaled, and are for this one structure at rest, with its periodic images moving in phase. Overtones, Fermi resonances, line widths, temperature, other conformers and sites, and coupling to groups that are held are all left out."], "before_the_step": {"moving_atoms": "Ge₆H₆S₂", "modes_given": "19 of 42", "bands": [{"assignment": "S–H stretch of SH on Ge", "at": "S73", "modes": 1, "harmonic_per_cm": {"r²SCAN+rVV10": 2647, "rev-vdW-DF2": 2543, "PBEsol": 2580}, "with_anharmonicity_per_cm": 2539, "harmonic_with_D_per_cm": 1901, "normal_intensity_km_per_mol": {"r²SCAN+rVV10": 0.0, "rev-vdW-DF2": 0.0, "PBEsol": 0.0}, "bond_Å": {"r²SCAN+rVV10": 1.345, "rev-vdW-DF2": 1.359, "PBEsol": 1.358}, "force_constant_eV_per_Å2": 25.1}, {"assignment": "S–H stretch of weakly hydrogen-bonded SH on Ge", "at": "S83", "modes": 1, "harmonic_per_cm": {"r²SCAN+rVV10": 2572, "rev-vdW-DF2": 2466, "PBEsol": 2435}, "with_anharmonicity_per_cm": 2451, "harmonic_with_D_per_cm": 1848, "normal_intensity_km_per_mol": {"r²SCAN+rVV10": 0.1, "rev-vdW-DF2": 0.1, "PBEsol": 0.2}, "bond_Å": {"r²SCAN+rVV10": 1.35, "rev-vdW-DF2": 1.365, "PBEsol": 1.37}, "force_constant_eV_per_Å2": 23.9, "hydrogen_bond": "2.75 Å from H to S"}, {"assignment": "Ge–H stretch of GeH on three Ge", "at": "Ge51 Ge52 Ge53 Ge54", "modes": 4, "harmonic_per_cm": {"r²SCAN+rVV10": 2072, "rev-vdW-DF2": 1977, "PBEsol": 2011}, "range_per_cm": [2055, 2080], "with_anharmonicity_per_cm": 1991, "harmonic_with_D_per_cm": 1475, "normal_intensity_km_per_mol": {"r²SCAN+rVV10": 47, "rev-vdW-DF2": 40, "PBEsol": 33}, "in_plane_intensity_km_per_mol": {"PBEsol": 180}, "bond_Å": {"r²SCAN+rVV10": 1.539, "rev-vdW-DF2": 1.554, "PBEsol": 1.547}, "force_constant_eV_per_Å2": 15.3}, {"assignment": "bend of SH on Ge", "at": "S83", "modes": 1, "harmonic_per_cm": {"r²SCAN+rVV10": 752, "rev-vdW-DF2": 727, "PBEsol": 739}, "harmonic_with_D_per_cm": 545, "normal_intensity_km_per_mol": {"r²SCAN+rVV10": 0.3, "rev-vdW-DF2": 0.3, "PBEsol": 0.1}}, {"assignment": "bend of SH on Ge", "at": "S73", "modes": 1, "harmonic_per_cm": {"r²SCAN+rVV10": 698, "rev-vdW-DF2": 671, "PBEsol": 664}, "harmonic_with_D_per_cm": 508, "normal_intensity_km_per_mol": {"r²SCAN+rVV10": 0.0, "rev-vdW-DF2": 0.1, "PBEsol": 0.0}}, {"assignment": "bend of GeH on three Ge", "at": "Ge51 Ge52 Ge53 Ge54", "modes": 8, "harmonic_per_cm": {"r²SCAN+rVV10": 548, "rev-vdW-DF2": 510, "PBEsol": 520}, "range_per_cm": [534, 555], "harmonic_with_D_per_cm": 391, "normal_intensity_km_per_mol": {"r²SCAN+rVV10": 1.5, "rev-vdW-DF2": 1.3, "PBEsol": 1.0}}, {"assignment": "Ge–S stretch of SH on Ge", "at": "S73 S83", "modes": 2, "harmonic_per_cm": {"r²SCAN+rVV10": 376, "rev-vdW-DF2": 358, "PBEsol": 372}, "range_per_cm": [358, 379], "by_field_per_cm": {"normal": 372, "in_plane": 378}, "harmonic_with_D_per_cm": 367, "bond_Å": {"r²SCAN+rVV10": 2.252, "rev-vdW-DF2": 2.273, "PBEsol": 2.255}, "force_constant_eV_per_Å2": 9.9}, {"assignment": "torsion of SH on Ge", "at": "S73 S83", "modes": 1, "harmonic_per_cm": {"r²SCAN+rVV10": 307, "rev-vdW-DF2": 308, "PBEsol": 344}, "harmonic_with_D_per_cm": 222, "normal_intensity_km_per_mol": {"r²SCAN+rVV10": 1.0, "rev-vdW-DF2": 1.0, "PBEsol": 2.5}, "lower_modes": "Nearly all of the intensity with this assignment is in modes under 300 cm⁻¹, which aren't given, if all three directions of the field are summed."}], "agreement": "rev-vdW-DF2's wavenumbers lie a mean 3.9% below r²SCAN+rVV10's, and it agrees on the order of 5 of 5 pairs of bands 20 to 200 cm⁻¹ apart. PBEsol's wavenumbers lie a mean 1.4% below r²SCAN+rVV10's, and it agrees on the order of 5 of 5 pairs of bands 20 to 200 cm⁻¹ apart.", "positions_Å": "Ge49 6.21 5.11 14.00; Ge51 5.12 0.53 14.07; Ge52 7.97 3.34 14.05; Ge53 -0.53 -5.13 14.07; Ge54 2.30 -2.30 14.06; Ge56 3.35 2.32 14.03; S73 5.78 5.57 16.18; H74 4.92 6.57 15.92; H77 5.49 0.17 15.52; H78 8.31 3.00 15.51; H79 -0.17 -5.49 15.52; H80 2.66 -2.67 15.51; S83 2.64 2.96 16.05; H84 3.70 3.78 16.26"}, "after_the_step": {"moving_atoms": "HfGe₆H₅S₂Cl₃", "modes_given": "21 of 51", "bands": [{"assignment": "S–H stretch of SH on Ge and Hf", "at": "S83", "modes": 1, "harmonic_per_cm": {"r²SCAN+rVV10": 2635, "rev-vdW-DF2": 2530, "PBEsol": 2557}, "with_anharmonicity_per_cm": 2527, "harmonic_with_D_per_cm": 1892, "normal_intensity_km_per_mol": {"r²SCAN+rVV10": 0.4, "rev-vdW-DF2": 0.4, "PBEsol": 0.4}, "bond_Å": {"r²SCAN+rVV10": 1.346, "rev-vdW-DF2": 1.361, "PBEsol": 1.361}, "force_constant_eV_per_Å2": 24.5}, {"assignment": "Ge–H stretch of GeH on three Ge", "at": "Ge51 Ge52 Ge53 Ge54", "modes": 4, "harmonic_per_cm": {"r²SCAN+rVV10": 2103, "rev-vdW-DF2": 2008, "PBEsol": 2038}, "range_per_cm": [2095, 2115], "with_anharmonicity_per_cm": 2023, "harmonic_with_D_per_cm": 1497, "normal_intensity_km_per_mol": {"r²SCAN+rVV10": 24, "rev-vdW-DF2": 21, "PBEsol": 17}, "in_plane_intensity_km_per_mol": {"PBEsol": 120}, "bond_Å": {"r²SCAN+rVV10": 1.533, "rev-vdW-DF2": 1.548, "PBEsol": 1.542}, "force_constant_eV_per_Å2": 15.8}, {"assignment": "bend of SH on Ge and Hf", "at": "S83", "modes": 1, "harmonic_per_cm": {"r²SCAN+rVV10": 708, "rev-vdW-DF2": 671, "PBEsol": 670}, "harmonic_with_D_per_cm": 512, "normal_intensity_km_per_mol": {"r²SCAN+rVV10": 0.0, "rev-vdW-DF2": 0.0, "PBEsol": 0.0}}, {"assignment": "bend of SH on Ge and Hf", "at": "S83", "modes": 1, "harmonic_per_cm": {"r²SCAN+rVV10": 569, "rev-vdW-DF2": 552, "PBEsol": 518}, "harmonic_with_D_per_cm": 417, "normal_intensity_km_per_mol": {"r²SCAN+rVV10": 0.1, "rev-vdW-DF2": 0.1, "PBEsol": 0.1}}, {"assignment": "bend of GeH on three Ge", "at": "Ge51 Ge52 Ge53 Ge54", "modes": 8, "harmonic_per_cm": {"r²SCAN+rVV10": 556, "rev-vdW-DF2": 517, "PBEsol": 521}, "range_per_cm": [528, 584], "harmonic_with_D_per_cm": 396, "normal_intensity_km_per_mol": {"r²SCAN+rVV10": 1.4, "rev-vdW-DF2": 1.4, "PBEsol": 1.1}}, {"assignment": "Hf–Cl stretch of Cl on Hf", "at": "Cl88", "modes": 1, "harmonic_per_cm": {"r²SCAN+rVV10": 398, "rev-vdW-DF2": 389, "PBEsol": 394}, "harmonic_with_D_per_cm": 398, "bond_Å": {"r²SCAN+rVV10": 2.295, "rev-vdW-DF2": 2.304, "PBEsol": 2.291}, "force_constant_eV_per_Å2": 16.7}, {"assignment": "Ge–S stretch of S on Ge and Hf", "at": "S73", "share_percent": 56, "mixed_with": "Hf–S stretch of S on Ge and Hf (25%)", "modes": 1, "harmonic_per_cm": {"r²SCAN+rVV10": 374, "rev-vdW-DF2": 355, "PBEsol": 363}, "harmonic_with_D_per_cm": 370, "bond_Å": {"r²SCAN+rVV10": 2.241, "rev-vdW-DF2": 2.261, "PBEsol": 2.244}, "force_constant_eV_per_Å2": 9.6}, {"assignment": "Hf–S stretch of S on Ge and Hf", "at": "S73", "share_percent": 55, "mixed_with": "Ge–S stretch of S on Ge and Hf (37%)", "modes": 1, "harmonic_per_cm": {"r²SCAN+rVV10": 361, "rev-vdW-DF2": 347, "PBEsol": 353}, "harmonic_with_D_per_cm": 359, "normal_intensity_km_per_mol": {"r²SCAN+rVV10": 0.3, "rev-vdW-DF2": 0.2, "PBEsol": 0.4}, "bond_Å": {"r²SCAN+rVV10": 2.414, "rev-vdW-DF2": 2.422, "PBEsol": 2.41}, "force_constant_eV_per_Å2": 9.9}, {"assignment": "antisymmetric Hf–Cl stretch of Cl on Hf", "at": "Cl86 Cl89", "modes": 1, "harmonic_per_cm": {"r²SCAN+rVV10": 335, "rev-vdW-DF2": 325, "PBEsol": 331}, "harmonic_with_D_per_cm": 335, "bond_Å": {"r²SCAN+rVV10": 2.385, "rev-vdW-DF2": 2.394, "PBEsol": 2.379}, "force_constant_eV_per_Å2": 9.9}, {"assignment": "Hf–Cl stretch of Cl on Hf", "at": "Cl86", "share_percent": 75, "modes": 1, "harmonic_per_cm": {"r²SCAN+rVV10": 321, "rev-vdW-DF2": 309, "PBEsol": 315}, "harmonic_with_D_per_cm": 320, "normal_intensity_km_per_mol": {"r²SCAN+rVV10": 0.3, "rev-vdW-DF2": 0.7, "PBEsol": 0.6}, "bond_Å": {"r²SCAN+rVV10": 2.39, "rev-vdW-DF2": 2.4, "PBEsol": 2.384}, "force_constant_eV_per_Å2": 9.6}, {"assignment": "Ge–S stretch of SH on Ge and Hf", "at": "S83", "modes": 1, "harmonic_per_cm": {"r²SCAN+rVV10": 309, "rev-vdW-DF2": 294, "PBEsol": 306}, "harmonic_with_D_per_cm": 306, "normal_intensity_km_per_mol": {"r²SCAN+rVV10": 1.1, "rev-vdW-DF2": 0.7, "PBEsol": 0.5}, "bond_Å": {"r²SCAN+rVV10": 2.333, "rev-vdW-DF2": 2.357, "PBEsol": 2.333}, "force_constant_eV_per_Å2": 6.7}], "agreement": "rev-vdW-DF2's wavenumbers lie a mean 4.2% below r²SCAN+rVV10's, and it agrees on the order of 19 of 19 pairs of bands 20 to 200 cm⁻¹ apart. PBEsol's wavenumbers lie a mean 3.4% below r²SCAN+rVV10's, and it agrees on the order of 19 of 19 pairs of bands 20 to 200 cm⁻¹ apart.", "positions_Å": "Ge49 6.28 5.15 14.06; Ge51 5.19 0.43 14.04; Ge52 8.02 3.33 14.07; Ge53 -0.58 6.21 14.06; Ge54 2.30 -2.29 14.07; Ge56 3.40 2.18 13.99; S73 6.00 6.02 16.11; H77 5.48 0.01 15.49; H78 8.46 3.00 15.50; H79 -0.31 5.85 15.53; H80 2.69 -2.60 15.52; S83 2.73 2.40 16.21; H84 1.58 3.02 15.92; Hf85 4.31 4.47 16.88; Cl86 2.55 5.65 15.79; Cl88 4.00 4.96 19.10; Cl89 5.78 2.59 16.87"}, "difference_spectrum": {"about": "r²SCAN+rVV10's harmonic spectrum of the moving groups alone, after the step less before, for a field along the normal, with Gaussian lines 20 cm⁻¹ wide at half height. These are its largest peaks above 950 cm⁻¹ that come from the bands given, each as the km/mol of one line of the same height. A band that only shifts makes a loss beside a gain, though one of the two can be too low or too weak to be listed. Gases aren't included. Nor are any groups that were held, whose intensities can change by as much or more, as an adsorbate screens or turns them.", "peaks": [{"per_cm": 2106, "gain": 17, "mostly": "Ge–H stretch of GeH on three Ge"}, {"per_cm": 2079, "loss": 34, "mostly": "Ge–H stretch of GeH on three Ge"}, {"per_cm": 2057, "loss": 12, "mostly": "Ge–H stretch of GeH on three Ge"}], "held_groups": "By PBEsol's forces in fields of ±0.1 V/Å, and with each bond as a local mode, the held bonds' stretches' summed normal intensity goes from 0 to 1 km/mol for 2 S–H."}, "run_times": ["r²SCAN+rVV10 relaxation in VASP, after a rough warm-up in PBEsol, 2 runs (84 to 87 atoms): 1,201 to 1,440 s each on 32 vCPUs (AMD EPYC).", "r²SCAN+rVV10 force constants and dipole derivatives by finite differences in VASP, after a rough warm-up in PBEsol, 13 runs (84 to 87 atoms): 1,697 to 7,993 s each on 32 vCPUs (AMD EPYC, Intel Xeon).", "r²SCAN+rVV10 forces in two fields along the normal in VASP, after a rough warm-up in PBEsol, 2 runs (84 to 87 atoms): 858 to 944 s each on 32 vCPUs (AMD EPYC).", "rev-vdW-DF2 relaxation in VASP, after a rough warm-up in PBEsol, 2 runs (84 to 87 atoms): 1,436 to 2,376 s each on 16 vCPUs (AMD EPYC).", "rev-vdW-DF2 force constants and dipole derivatives by finite differences in VASP, after a rough warm-up in PBEsol, 11 runs (84 to 87 atoms): 1,982 to 12,092 s each on 16 vCPUs (AMD EPYC, Intel Xeon).", "rev-vdW-DF2 forces in two fields along the normal in VASP, after a rough warm-up in PBEsol, 2 runs (84 to 87 atoms): 855 to 1,969 s each on 16 vCPUs (AMD EPYC, Intel Xeon).", "PBEsol relaxation in VASP, after a rough warm-up in PBEsol, 2 runs (84 to 87 atoms): 1,110 to 1,221 s each on 16 vCPUs (AMD EPYC).", "PBEsol force constants and dipole derivatives by finite differences in VASP, after a rough warm-up in PBEsol, 11 runs (84 to 87 atoms): 1,221 to 9,768 s each on 16 vCPUs (AMD EPYC, Intel Xeon).", "PBEsol Born charges by perturbation theory in VASP, after a rough warm-up in PBEsol, 2 runs (84 to 87 atoms): 4,206 to 4,827 s each on 16 vCPUs (AMD EPYC).", "PBEsol forces in two fields along the normal in VASP, after a rough warm-up in PBEsol, 2 runs (84 to 87 atoms): 463 to 486 s each on 16 vCPUs (AMD EPYC)."]}